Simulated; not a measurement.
{"formula": "Mg3Ag12Ga", "space_group": "P4/mmm", "property": "relaxed structure and formation energy", "method": {"name": "r²SCAN", "program": "dft", "known_error": "On alloys and other crystals with few anions or none in our tests, it missed measured formation enthalpies by 0.05 eV per atom and volumes by 1.5% on average. Its competing phases and elements may have used any of our builds. Put on one zero, their energies agreed within 0.13 meV per atom in nine of ten, but about one magnetic run in fifty ended in another state."}, "notes": ["A learned potential took the relaxation's first steps, and DFT finished it. No distortion of lower symmetry was looked for, except any that an order of spins or orbitals brings, so the crystal may be unstable against one.", "The hull is built from a list of measured and predicted phases of these elements, in the same method. Most of those were relaxed by a learned potential and then loosely by DFT, which in a few left the potential's cell as it was.", "In our tests the cohesive energies of 22 transition metals missed by 0.4 eV per atom on average, and a compound carries its elements' errors in proportion.", "The states at the Fermi level are averaged over about 0.1 eV.", "A label such as Mg1 counts that element's sites, in the structure's order.", "The formation energy is relative to hcp Mg, fcc Ag and α-Ga.", "Our list of phases has no other structure of this formula, so none was compared."], "values": {"formation_energy_eV_per_atom": -0.09, "energy_above_hull_meV_per_atom": 12, "cohesive_energy_eV_per_atom": 2.74, "band_gap_eV": 0.0, "states_at_fermi_level_per_eV_per_atom": 0.27, "unenhanced_sommerfeld_coefficient_mJ_per_K2_per_mol_of_atoms": 0.65, "density_g_per_cm3": 8.61, "volume_Å3_per_atom": 17.33, "magnetic_order": "none", "dimensions_of_bonding": 3, "is_polar": false, "nearest_neighbours_Å": {"Ag–Ag": 2.87, "Ag–Ga": 2.87, "Mg–Ag": 2.91}, "neighbours": {"Mg1 and Mg2": "12 Ag at 2.91 Å [cuboctahedron]", "Ag1, Ag3 and Ag4": "8 Ag at 2.91 Å and 4 Mg at 2.91 Å [cuboctahedron]", "Ag2": "8 Ag at 2.87 Å and 4 Ga at 2.91 Å [cuboctahedron]", "Ag5": "8 Ag (2 at 2.87 and 6 at 2.91 Å), 2 Ga at 2.87 Å and 2 Mg at 2.91 Å [cuboctahedron]", "Ga": "12 Ag (8 at 2.87 and 4 at 2.91 Å) [cuboctahedron]"}, "lowest_mixture_of_other_formulas": [{"formula": "MgAg3", "space_group": "Cmcm", "share_of_atoms": 0.739, "formation_energy_eV_per_atom": -0.13, "structure_is_by_analogy": true}, {"formula": "Ag7Ga2", "space_group": "P-62m", "share_of_atoms": 0.251, "formation_energy_eV_per_atom": -0.014, "structure_is_by_analogy": true}, {"formula": "Mg2Ga5", "space_group": "I4/mmm", "share_of_atoms": 0.009, "formation_energy_eV_per_atom": -0.137, "structure_is_from": "the Materials Project"}], "energy_above_that_mixture_meV_per_atom": 12}, "structure": {"cell": {"a": 4.121, "c": 16.325}, "sites": [["Mg", "1a", 0, 0, 0], ["Mg", "2g", 0, 0, 0.251], ["Ag", "1c", 0.5, 0.5, 0], ["Ag", "1d", 0.5, 0.5, 0.5], ["Ag", "2h", 0.5, 0.5, 0.2516], ["Ag", "4i", 0, 0.5, 0.1255], ["Ag", "4i", 0, 0.5, 0.3773], ["Ga", "1b", 0, 0, 0.5]], "relaxed_in": "r²SCAN", "before_relaxation": {"source": "a calculated one from the Alexandria database", "space_group": "P4/mmm", "cell": {"a": 4.11, "c": 16.927}, "sites": [["Mg", "1a", 0, 0, 0], ["Mg", "2g", 0, 0, 0.2526], ["Ag", "1c", 0.5, 0.5, 0], ["Ag", "1d", 0.5, 0.5, 0.5], ["Ag", "2h", 0.5, 0.5, 0.2524], ["Ag", "4i", 0, 0.5, 0.1262], ["Ag", "4i", 0, 0.5, 0.3773], ["Ga", "1b", 0, 0, 0.5]]}}, "notes_on_the_results": {"notes": ["The relaxed crystal is itself among the listed phases, one from Alexandria.", "No lower state came from starting with parallel spins."]}, "run_times": {"relaxation_and_ground_state": ["The learned potential PET-MAD, first guess at the structure, which DFT may not use (16 atoms): 12 s on 4 vCPUs (AMD EPYC).", "r²SCAN single point, 4 runs (16 atoms): from 15 s (144 k-points, light settings) to 38 s (144 k-points, spin-polarised, light settings) on 4 vCPUs (Intel Xeon), summing to 93 s.", "r²SCAN single point (16 atoms, 768 k-points): 12 s on 16 vCPUs (AMD EPYC).", "r²SCAN relaxation (16 atoms, 243 k-points, 5 steps): 17 s on 16 vCPUs (Intel Xeon).", "r²SCAN single point with band energies (16 atoms, 196 k-points, bands at 102 k-points): 22 s on 16 vCPUs (Intel Xeon).", "Together these used 21 vCPU-minutes."]}}